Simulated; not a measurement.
{"material": "amorphous Lu₀.₈Nb₀.₂O₁.₇ on Ge", "family": "amorphous insulators on silicon, germanium and other cubic channels", "design": {"channel": "Ge", "host": "Lu", "guest": "Nb", "share": 0.2, "nitrogen": 0}, "what": "one periodic stack of amorphous Lu₀.₈Nb₀.₂O₁.₇ and Ge(001), with two interfaces", "formula": "Lu35Nb9Ge88O91", "method": "A stack is periodic, with two abrupt interfaces on Ge(001), and has no native oxide, interlayer, hydrogen or fixed charge. The insulator has just enough extra anions to take the electrons of the faces' cut bonds. The insulator was melted and quenched between the faces by the learned potential PET-MAD, with every mass set to 25 u, under restraints that keep the channel whole, its back bonds free of anions, the anions apart and the film unpolarised. Then r²SCAN relaxed it for up to about eight steps at one k-point, with the channel's inner planes held, and lined up the two sides by the potentials at their atoms. The insulator's edges are medians over 6 cells of the glass alone, which PET-MAD quenched and r²SCAN relaxed. They are from PBE0 with 1/ε∞ of exact exchange, in one snapshot of PET-MAD's zero-point and 300 K vibrations. The channel's edges are HSE06's at r²SCAN's lattice, with the valence edge raised as spin–orbit coupling raises r²SCAN's. The code is our DFT code, but for the channel's lattice and spin–orbit shift and the glass's ε∞, which are VASP's.", "check_against_measurements": {"summary": "This method failed its check, against internal photoemission from one group on 12 channels and photoemission from seven groups on silicon. Between channels, a change in the insulator's conduction edge over the channel's valence edge was 0.68 eV off (root mean square), where 0.5 was allowed and predicting no change gives 0.70. A change of insulator was 0.69 eV off for electrons, against 0.64, and 0.87 for holes, against 0.92. Without silica, both were about twice as far off as predicting no change. Against internal photoemission, the conduction edges of insulators other than silica lay 0.5 eV too low on silicon, on average, and 0.5 eV too high on germanium. Barriers for holes were 0.7 eV too high on average, and Al₂O₃'s and HfO₂'s on silicon 0.9 to 2.3 eV too high. Nine of the alloy channels weren't compared, SiGe among them. The channel's gap, which the barrier for electrons subtracts, is unchecked, as are the density, the permittivity and the bonds.", "properties": {}}, "caveats": ["The potential feels no long-range field, and it sets where the ions near the interface end up, and so the interface's dipole. Melting eight pairs again in r²SCAN moved their mean barriers by up to 0.7 eV, and the standard errors leave that out.", "A stack has a gap if r²SCAN gives it over 0.3 eV at its one k-point. The others are averaged in, and the mean is unsound if they are the majority.", "By our own rule, a cell is partly crystallised if its cations' strongest Bragg peak is over half a perfect crystal's. Glassy ones have 0.15 to 0.4 of it, and some lie between.", "The hybrid's gaps of these glasses can miss those of real films by about 2 eV either way. Silica's is 9.9 eV against a measured 8.9 (Afanas'ev and Stesmans, 2000)."], "this_stack": {"electron_barrier_ev": 2.186, "hole_barrier_ev": 2.643, "r2scan_gap_at_one_k_point_ev": 0.829}, "mean_of_all_stacks": {"electron_barrier_ev": 2.109, "hole_barrier_ev": 2.72, "percent_with_a_gap": 80.0}, "partly_crystallised": false, "strongest_bragg_peak_of_the_cations": 0.302, "mean_atom_of_the_channel_faces": {"bonds_to_insulator_anions": 2.062, "bonds_to_insulator_cations": 0.0, "bonds_along_the_face": 0.0, "share_with_under_four_bonds": 0.0}, "largest_force_left_ev_angstrom": 0.061, "quench_ps": 14.7, "structure_from_learned_potential": {"lattice_angstrom": [[11.361, 0.0, 0.0], [0.0, 11.361, 0.0], [0.0, 0.0, 30.725]], "sites_fractional": [["Ge", 0.9854, 0.9887, 0.4605], ["Ge", 0.2819, 0.2547, 0.4732], ["Ge", 0.9838, 0.4917, 0.4582], ["Ge", 0.2881, 0.7599, 0.4674], ["Ge", 0.4893, 0.9871, 0.4719], ["Ge", 0.7706, 0.2675, 0.4593], ["Ge", 0.4935, 0.4826, 0.4614], ["Ge", 0.7702, 0.7662, 0.4613], ["Ge", 0.1349, 0.3683, 0.4227], ["Ge", 0.3812, 0.1206, 0.4208], ["Ge", 0.1366, 0.8709, 0.4215], ["Ge", 0.3831, 0.6249, 0.4162], ["Ge", 0.626, 0.3707, 0.4146], ["Ge", 0.8792, 0.1266, 0.4139], ["Ge", 0.623, 0.8798, 0.4201], ["Ge", 0.8735, 0.6261, 0.4128], ["Ge", 0.0081, 0.2537, 0.3712], ["Ge", 0.2515, 0.0013, 0.3728], ["Ge", 0.0059, 0.7538, 0.3713], ["Ge", 0.25, 0.4991, 0.3726], ["Ge", 0.4983, 0.2454, 0.3708], ["Ge", 0.7474, 0.0007, 0.3709], ["Ge", 0.5054, 0.7529, 0.371], ["Ge", 0.7472, 0.5003, 0.3691], ["Ge", 0.125, 0.125, 0.3235], ["Ge", 0.375, 0.375, 0.3235], ["Ge", 0.125, 0.625, 0.3235], ["Ge", 0.375, 0.875, 0.3235], ["Ge", 0.625, 0.125, 0.3235], ["Ge", 0.875, 0.375, 0.3235], ["Ge", 0.625, 0.625, 0.3235], ["Ge", 0.875, 0.875, 0.3235], ["Ge", 0.0, 0.0, 0.2773], ["Ge", 0.25, 0.25, 0.2773], ["Ge", 0.0, 0.5, 0.2773], ["Ge", 0.25, 0.75, 0.2773], ["Ge", 0.5, 0.0, 0.2773], ["Ge", 0.75, 0.25, 0.2773], ["Ge", 0.5, 0.5, 0.2773], ["Ge", 0.75, 0.75, 0.2773], ["Ge", 0.125, 0.375, 0.2311], ["Ge", 0.375, 0.125, 0.2311], ["Ge", 0.125, 0.875, 0.2311], ["Ge", 0.375, 0.625, 0.2311], ["Ge", 0.625, 0.375, 0.2311], ["Ge", 0.875, 0.125, 0.2311], ["Ge", 0.625, 0.875, 0.2311], ["Ge", 0.875, 0.625, 0.2311], ["Ge", 0.0, 0.25, 0.1849], ["Ge", 0.25, 0.0, 0.1849], ["Ge", 0.0, 0.75, 0.1849], ["Ge", 0.25, 0.5, 0.1849], ["Ge", 0.5, 0.25, 0.1849], ["Ge", 0.75, 0.0, 0.1849], ["Ge", 0.5, 0.75, 0.1849], ["Ge", 0.75, 0.5, 0.1849], ["Ge", 0.125, 0.125, 0.1387], ["Ge", 0.375, 0.375, 0.1387], ["Ge", 0.125, 0.625, 0.1387], ["Ge", 0.375, 0.875, 0.1387], ["Ge", 0.625, 0.125, 0.1387], ["Ge", 0.875, 0.375, 0.1387], ["Ge", 0.625, 0.625, 0.1387], ["Ge", 0.875, 0.875, 0.1387], ["Ge", 0.0014, 0.9973, 0.0956], ["Ge", 0.2511, 0.2516, 0.0927], ["Ge", 0.9962, 0.5052, 0.0904], ["Ge", 0.2437, 0.7548, 0.0906], ["Ge", 0.4995, 0.0014, 0.0899], ["Ge", 0.7465, 0.253, 0.0918], ["Ge", 0.4917, 0.5055, 0.0922], ["Ge", 0.7451, 0.7548, 0.0895], ["Ge", 0.121, 0.3722, 0.0475], ["Ge", 0.3762, 0.1313, 0.0446], ["Ge", 0.098, 0.8635, 0.0458], ["Ge", 0.3664, 0.6285, 0.0432], ["Ge", 0.6099, 0.3733, 0.0475], ["Ge", 0.8803, 0.1238, 0.0514], ["Ge", 0.6147, 0.8752, 0.0396], ["Ge", 0.8729, 0.6337, 0.0423], ["Ge", 0.0252, 0.2185, 0.004], ["Ge", 0.2245, 0.0097, 0.0117], ["Ge", 0.9468, 0.7742, 0.9819], ["Ge", 0.2491, 0.485, 0.9996], ["Ge", 0.4709, 0.2808, 0.9945], ["Ge", 0.7622, 0.0051, 0.0033], ["Ge", 0.5033, 0.7245, 0.9899], ["Ge", 0.723, 0.5111, 0.0048], ["O", 0.3009, 0.6792, 0.6091], ["O", 0.2528, 0.1791, 0.5223], ["O", 0.2695, 0.5202, 0.7799], ["O", 0.5268, 0.255, 0.9412], ["O", 0.2803, 0.382, 0.5855], ["O", 0.2779, 0.6786, 0.5159], ["Lu", 0.5159, 0.1736, 0.6927], ["O", 0.2595, 0.8232, 0.7202], ["O", 0.8482, 0.896, 0.9711], ["O", 0.1757, 0.5113, 0.8639], ["O", 0.4402, 0.7296, 0.937], ["Nb", 0.2239, 0.888, 0.9131], ["O", 0.7328, 0.2327, 0.513], ["O", 0.188, 0.3396, 0.7331], ["O", 0.8686, 0.2073, 0.798], ["O", 0.9417, 0.7429, 0.5786], ["O", 0.3088, 0.9976, 0.5947], ["O", 0.6739, 0.7748, 0.8878], ["O", 0.3872, 0.8722, 0.491], ["Lu", 0.4658, 0.643, 0.6477], ["O", 0.0445, 0.6044, 0.685], ["Lu", 0.2665, 0.1199, 0.8517], ["O", 0.7299, 0.0953, 0.9587], ["O", 0.708, 0.8673, 0.782], ["O", 0.0716, 0.5412, 0.598], ["O", 0.0914, 0.2221, 0.8545], ["O", 0.2754, 0.2251, 0.7952], ["O", 0.4349, 0.3867, 0.8209], ["O", 0.4391, 0.6617, 0.8413], ["Nb", 0.3357, 0.3603, 0.7682], ["Lu", 0.7979, 0.2741, 0.923], ["O", 0.5942, 0.5299, 0.6832], ["Lu", 0.3422, 0.1815, 0.5945], ["O", 0.8208, 0.1225, 0.8798], ["Lu", 0.5668, 0.5209, 0.8255], ["Lu", 0.7263, 0.6076, 0.9129], ["O", 0.6213, 0.9913, 0.8595], ["Lu", 0.1238, 0.8929, 0.7618], ["O", 0.1258, 0.0288, 0.6975], ["O", 0.0157, 0.4535, 0.7853], ["Lu", 0.6429, 0.1378, 0.5702], ["Lu", 0.1531, 0.213, 0.6799], ["O", 0.7481, 0.5727, 0.8446], ["O", 0.3511, 0.6132, 0.6992], ["Lu", 0.8129, 0.1715, 0.7266], ["O", 0.1802, 0.7228, 0.793], ["Lu", 0.9768, 0.0569, 0.8495], ["O", 0.9516, 0.8405, 0.7717], ["Lu", 0.905, 0.6326, 0.633], ["O", 0.0652, 0.3661, 0.6531], ["Nb", 0.5763, 0.9423, 0.752], ["O", 0.0249, 0.5718, 0.503], ["Lu", 0.3393, 0.826, 0.5659], ["O", 0.1185, 0.0482, 0.7997], ["O", 0.9789, 0.2692, 0.9527], ["O", 0.1556, 0.8628, 0.5447], ["Lu", 0.8717, 0.893, 0.551], ["O", 0.8898, 0.6706, 0.9387], ["O", 0.1379, 0.1212, 0.985], ["O", 0.7024, 0.4229, 0.7742], ["O", 0.152, 0.1938, 0.609], ["O", 0.1278, 0.0058, 0.8919], ["Lu", 0.3649, 0.6933, 0.7627], ["O", 0.4549, 0.8363, 0.6536], ["Lu", 0.201, 0.6906, 0.6694], ["O", 0.5526, 0.6094, 0.7636], ["Lu", 0.8203, 0.84, 0.7224], ["Lu", 0.9958, 0.4438, 0.7109], ["O", 0.7946, 0.6615, 0.7477], ["O", 0.8818, 0.8742, 0.4761], ["O", 0.6846, 0.3217, 0.8636], ["Lu", 0.103, 0.678, 0.5503], ["O", 0.9301, 0.8043, 0.6674], ["O", 0.7427, 0.7454, 0.5168], ["Lu", 0.8381, 0.4045, 0.8267], ["O", 0.8208, 0.4834, 0.6865], ["O", 0.5571, 0.0518, 0.6322], ["O", 0.7547, 0.442, 0.9548], ["O", 0.5382, 0.0512, 0.519], ["Lu", 0.7561, 0.9491, 0.9039], ["O", 0.2188, 0.734, 0.8896], ["Lu", 0.1324, 0.044, 0.5591], ["O", 0.5325, 0.7941, 0.5783], ["Nb", 0.1211, 0.5746, 0.8105], ["O", 0.2909, 0.9327, 0.9669], ["O", 0.9302, 0.404, 0.8862], ["O", 0.1505, 0.8624, 0.6433], ["Nb", 0.6064, 0.884, 0.6259], ["O", 0.7904, 0.5176, 0.5901], ["O", 0.7201, 0.9579, 0.5845], ["Lu", 0.4433, 0.4281, 0.5571], ["O", 0.6844, 0.2566, 0.687], ["Lu", 0.3155, 0.9612, 0.6708], ["O", 0.982, 0.2471, 0.7206], ["O", 0.1821, 0.5187, 0.9477], ["Lu", 0.0762, 0.2384, 0.7821], ["O", 0.5435, 0.5229, 0.6011], ["O", 0.7031, 0.74, 0.6308], ["O", 0.4795, 0.1748, 0.8512], ["Lu", 0.5092, 0.8418, 0.8578], ["O", 0.6458, 0.8944, 0.698], ["O", 0.8868, 0.0131, 0.6984], ["Nb", 0.6869, 0.5438, 0.7332], ["O", 0.0153, 0.3256, 0.5533], ["O", 0.8662, 0.3915, 0.4769], ["O", 0.3657, 0.3921, 0.9794], ["Lu", 0.6914, 0.4038, 0.6407], ["Lu", 0.3551, 0.5962, 0.8972], ["O", 0.0764, 0.7976, 0.9487], ["O", 0.3373, 0.166, 0.6645], ["Lu", 0.059, 0.6386, 0.9083], ["Lu", 0.1012, 0.3457, 0.9039], ["O", 0.3458, 0.9431, 0.8758], ["O", 0.3894, 0.3741, 0.4878], ["O", 0.6418, 0.0989, 0.761], ["O", 0.4463, 0.0154, 0.7212], ["O", 0.303, 0.2825, 0.894], ["Nb", 0.4634, 0.3082, 0.8848], ["O", 0.9863, 0.0392, 0.5147], ["O", 0.4471, 0.3229, 0.7291], ["O", 0.7566, 0.2705, 0.5977], ["O", 0.9928, 0.647, 0.8417], ["O", 0.9773, 0.001, 0.602], ["Lu", 0.6747, 0.1508, 0.8313], ["Lu", 0.8382, 0.3676, 0.5498], ["Nb", 0.1157, 0.3788, 0.5954], ["O", 0.8935, 0.8937, 0.8628], ["O", 0.4674, 0.8559, 0.7872], ["O", 0.556, 0.5314, 0.5114], ["O", 0.6286, 0.6256, 0.9784], ["Lu", 0.8353, 0.7577, 0.8206], ["Lu", 0.6567, 0.646, 0.5656], ["O", 0.5046, 0.2687, 0.5812], ["Nb", 0.0097, 0.9458, 0.6573], ["O", 0.5061, 0.477, 0.8944]]}, "structure_after_r2scan": {"lattice_angstrom": [[11.361, 0.0, 0.0], [0.0, 11.361, 0.0], [0.0, 0.0, 30.725]], "sites_fractional": [["Ge", 0.988, 0.9876, 0.4579], ["Ge", 0.2898, 0.2534, 0.4718], ["Ge", 0.9885, 0.4878, 0.455], ["Ge", 0.2926, 0.7604, 0.4666], ["Ge", 0.4935, 0.9841, 0.4699], ["Ge", 0.7737, 0.2671, 0.4565], ["Ge", 0.496, 0.4835, 0.4607], ["Ge", 0.7766, 0.7621, 0.4586], ["Ge", 0.1392, 0.3645, 0.4223], ["Ge", 0.3853, 0.1189, 0.4197], ["Ge", 0.1394, 0.87, 0.4213], ["Ge", 0.3842, 0.6244, 0.4155], ["Ge", 0.6268, 0.3708, 0.414], ["Ge", 0.8813, 0.1255, 0.4124], ["Ge", 0.6262, 0.8747, 0.4195], ["Ge", 0.8786, 0.6233, 0.4109], ["Ge", 0.0092, 0.2539, 0.3701], ["Ge", 0.2523, 0.0012, 0.3718], ["Ge", 0.0078, 0.7551, 0.3701], ["Ge", 0.2505, 0.4982, 0.3718], ["Ge", 0.4992, 0.2461, 0.3697], ["Ge", 0.7476, 0.9994, 0.3701], ["Ge", 0.5056, 0.7521, 0.3698], ["Ge", 0.7477, 0.5001, 0.3681], ["Ge", 0.125, 0.125, 0.3235], ["Ge", 0.375, 0.375, 0.3235], ["Ge", 0.125, 0.625, 0.3235], ["Ge", 0.375, 0.875, 0.3235], ["Ge", 0.625, 0.125, 0.3235], ["Ge", 0.875, 0.375, 0.3235], ["Ge", 0.625, 0.625, 0.3235], ["Ge", 0.875, 0.875, 0.3235], ["Ge", 0.0, 0.0, 0.2773], ["Ge", 0.25, 0.25, 0.2773], ["Ge", 0.0, 0.5, 0.2773], ["Ge", 0.25, 0.75, 0.2773], ["Ge", 0.5, 0.0, 0.2773], ["Ge", 0.75, 0.25, 0.2773], ["Ge", 0.5, 0.5, 0.2773], ["Ge", 0.75, 0.75, 0.2773], ["Ge", 0.125, 0.375, 0.2311], ["Ge", 0.375, 0.125, 0.2311], ["Ge", 0.125, 0.875, 0.2311], ["Ge", 0.375, 0.625, 0.2311], ["Ge", 0.625, 0.375, 0.2311], ["Ge", 0.875, 0.125, 0.2311], ["Ge", 0.625, 0.875, 0.2311], ["Ge", 0.875, 0.625, 0.2311], ["Ge", 0.0, 0.25, 0.1849], ["Ge", 0.25, 0.0, 0.1849], ["Ge", 0.0, 0.75, 0.1849], ["Ge", 0.25, 0.5, 0.1849], ["Ge", 0.5, 0.25, 0.1849], ["Ge", 0.75, 0.0, 0.1849], ["Ge", 0.5, 0.75, 0.1849], ["Ge", 0.75, 0.5, 0.1849], ["Ge", 0.125, 0.125, 0.1387], ["Ge", 0.375, 0.375, 0.1387], ["Ge", 0.125, 0.625, 0.1387], ["Ge", 0.375, 0.875, 0.1387], ["Ge", 0.625, 0.125, 0.1387], ["Ge", 0.875, 0.375, 0.1387], ["Ge", 0.625, 0.625, 0.1387], ["Ge", 0.875, 0.875, 0.1387], ["Ge", 0.0012, 0.9973, 0.0952], ["Ge", 0.2515, 0.2511, 0.092], ["Ge", 0.9976, 0.5044, 0.0903], ["Ge", 0.2417, 0.7559, 0.0908], ["Ge", 0.4987, 0.0016, 0.09], ["Ge", 0.7475, 0.2512, 0.0927], ["Ge", 0.4918, 0.5039, 0.0929], ["Ge", 0.7456, 0.7528, 0.0899], ["Ge", 0.1179, 0.3686, 0.0459], ["Ge", 0.3758, 0.13, 0.0429], ["Ge", 0.0965, 0.8635, 0.0446], ["Ge", 0.3615, 0.623, 0.0447], ["Ge", 0.6125, 0.372, 0.0487], ["Ge", 0.875, 0.1198, 0.0505], ["Ge", 0.6121, 0.8707, 0.0404], ["Ge", 0.8738, 0.6322, 0.0418], ["Ge", 0.0154, 0.2167, 0.0025], ["Ge", 0.2191, 0.013, 0.0108], ["Ge", 0.9449, 0.7695, 0.9805], ["Ge", 0.2516, 0.4782, 0.9986], ["Ge", 0.4785, 0.2816, 0.995], ["Ge", 0.7582, 0.9958, 0.0034], ["Ge", 0.4986, 0.717, 0.9937], ["Ge", 0.7249, 0.507, 0.0057], ["O", 0.3244, 0.659, 0.6074], ["O", 0.2616, 0.1743, 0.52], ["O", 0.2792, 0.5087, 0.7753], ["O", 0.5444, 0.2622, 0.9423], ["O", 0.29, 0.3714, 0.5845], ["O", 0.2867, 0.6728, 0.5137], ["Lu", 0.5268, 0.1635, 0.6919], ["O", 0.2728, 0.814, 0.7187], ["O", 0.848, 0.8937, 0.9707], ["O", 0.1945, 0.5064, 0.8604], ["O", 0.4248, 0.7153, 0.9433], ["Nb", 0.2138, 0.8765, 0.9144], ["O", 0.7392, 0.2322, 0.5103], ["O", 0.201, 0.3177, 0.7324], ["O", 0.883, 0.1548, 0.7942], ["O", 0.9494, 0.7313, 0.5759], ["O", 0.3135, 0.9905, 0.5923], ["O", 0.6429, 0.7837, 0.9006], ["O", 0.3887, 0.8733, 0.4896], ["Lu", 0.4915, 0.6377, 0.6476], ["O", 0.0662, 0.5887, 0.6842], ["Lu", 0.2503, 0.1046, 0.8537], ["O", 0.7151, 0.0822, 0.9588], ["O", 0.7211, 0.8587, 0.7761], ["O", 0.085, 0.5306, 0.5955], ["O", 0.0808, 0.2149, 0.8561], ["O", 0.2779, 0.2197, 0.8007], ["O", 0.4383, 0.3832, 0.8232], ["O", 0.4463, 0.6588, 0.8411], ["Nb", 0.3417, 0.3459, 0.7691], ["Lu", 0.7701, 0.2588, 0.9275], ["O", 0.606, 0.511, 0.684], ["Lu", 0.3574, 0.1722, 0.5936], ["O", 0.8187, 0.1162, 0.8819], ["Lu", 0.5738, 0.5177, 0.8263], ["Lu", 0.7142, 0.6174, 0.9161], ["O", 0.629, 0.9845, 0.85], ["Lu", 0.1357, 0.886, 0.7595], ["O", 0.1336, 0.0131, 0.6949], ["O", 0.0294, 0.436, 0.7851], ["Lu", 0.6536, 0.1357, 0.5669], ["Lu", 0.1587, 0.1996, 0.6781], ["O", 0.7481, 0.5908, 0.8473], ["O", 0.3751, 0.6102, 0.6988], ["Lu", 0.8245, 0.1518, 0.7229], ["O", 0.1916, 0.7143, 0.7918], ["Lu", 0.9677, 0.0471, 0.8471], ["O", 0.9626, 0.8339, 0.7646], ["Lu", 0.9301, 0.6116, 0.6303], ["O", 0.0727, 0.355, 0.6515], ["Nb", 0.5864, 0.9388, 0.7514], ["O", 0.0281, 0.5671, 0.5003], ["Lu", 0.3485, 0.815, 0.5669], ["O", 0.1279, 0.0369, 0.8011], ["O", 0.9617, 0.2644, 0.9513], ["O", 0.1631, 0.8535, 0.5424], ["Lu", 0.8836, 0.8841, 0.5482], ["O", 0.8847, 0.6706, 0.938], ["O", 0.1316, 0.1235, 0.9832], ["O", 0.7309, 0.4187, 0.7769], ["O", 0.1622, 0.1851, 0.6065], ["O", 0.1176, 0.9925, 0.892], ["Lu", 0.378, 0.6867, 0.7619], ["O", 0.456, 0.8326, 0.645], ["Lu", 0.2224, 0.6759, 0.6675], ["O", 0.567, 0.5973, 0.7635], ["Lu", 0.8225, 0.8283, 0.7153], ["Lu", 0.0052, 0.4324, 0.7104], ["O", 0.8064, 0.6517, 0.745], ["O", 0.8837, 0.8742, 0.4728], ["O", 0.7276, 0.3297, 0.8633], ["Lu", 0.1111, 0.6681, 0.5472], ["O", 0.938, 0.7853, 0.6628], ["O", 0.7553, 0.7366, 0.5141], ["Lu", 0.8619, 0.4428, 0.834], ["O", 0.836, 0.477, 0.6832], ["O", 0.5592, 0.0506, 0.627], ["O", 0.7529, 0.4428, 0.9544], ["O", 0.5456, 0.0518, 0.5158], ["Lu", 0.7471, 0.9428, 0.9026], ["O", 0.2153, 0.7256, 0.8887], ["Lu", 0.1441, 0.0364, 0.556], ["O", 0.5447, 0.7982, 0.5698], ["Nb", 0.1374, 0.5637, 0.808], ["O", 0.2825, 0.931, 0.9667], ["O", 0.9698, 0.4474, 0.8905], ["O", 0.1636, 0.8433, 0.6406], ["Nb", 0.6086, 0.8823, 0.6195], ["O", 0.8033, 0.5115, 0.5876], ["O", 0.7323, 0.9524, 0.5817], ["Lu", 0.4506, 0.4273, 0.5573], ["O", 0.696, 0.2465, 0.6848], ["Lu", 0.3243, 0.9534, 0.6691], ["O", 0.9897, 0.2363, 0.7196], ["O", 0.1872, 0.5092, 0.9461], ["Lu", 0.0778, 0.2271, 0.7825], ["O", 0.5606, 0.5149, 0.6004], ["O", 0.6876, 0.7313, 0.6308], ["O", 0.5151, 0.186, 0.8556], ["Lu", 0.5033, 0.8451, 0.8566], ["O", 0.6491, 0.8943, 0.6954], ["O", 0.8948, 0.998, 0.6916], ["Nb", 0.701, 0.5298, 0.7331], ["O", 0.0284, 0.3187, 0.5494], ["O", 0.869, 0.3909, 0.4737], ["O", 0.3706, 0.3882, 0.9785], ["Lu", 0.705, 0.395, 0.6385], ["Lu", 0.3551, 0.5932, 0.897], ["O", 0.0754, 0.7874, 0.9479], ["O", 0.3454, 0.1582, 0.6635], ["Lu", 0.0512, 0.6211, 0.9051], ["Lu", 0.1041, 0.3342, 0.9075], ["O", 0.3396, 0.9369, 0.8765], ["O", 0.3927, 0.3751, 0.4869], ["O", 0.6485, 0.0972, 0.7582], ["O", 0.454, 0.0055, 0.7192], ["O", 0.302, 0.2653, 0.8956], ["Nb", 0.4594, 0.3081, 0.8861], ["O", 0.9947, 0.0334, 0.5123], ["O", 0.4585, 0.3044, 0.7328], ["O", 0.7717, 0.2635, 0.5947], ["O", 0.9948, 0.6313, 0.835], ["O", 0.9918, 0.9874, 0.5993], ["Lu", 0.6959, 0.1539, 0.8281], ["Lu", 0.8506, 0.3628, 0.5468], ["Nb", 0.1265, 0.3638, 0.5935], ["O", 0.8839, 0.8824, 0.8609], ["O", 0.4769, 0.8484, 0.7853], ["O", 0.5612, 0.5311, 0.5102], ["O", 0.6254, 0.6216, 0.9824], ["Lu", 0.8506, 0.7544, 0.8131], ["Lu", 0.6681, 0.6401, 0.5634], ["O", 0.516, 0.2661, 0.5782], ["Nb", 0.0213, 0.9263, 0.6537], ["O", 0.5106, 0.474, 0.8952]]}, "definitions": "The barrier for holes is the channel's valence edge less the insulator's, and that for electrons is the insulator's conduction edge less the channel's. By our own rule, the glass's valence edge passes over one filled level for every 20 anions, which in oxides usually puts it 0.2 to 0.7 eV under the highest, and with nitrogen can put it further. Its conduction edge passes over up to as many empty levels that are spread over fewer than ten atoms.", "run_times": ["r²SCAN and HSE06 on the channel's crystal in our DFT code (8 atoms): 44 s on 16 vCPUs (Intel Xeon).", "melt, quench and vibrations of the glass with PET-MAD, 6 runs (97 atoms): 1,329 to 2,010 s each on 4 vCPUs (AMD EPYC).", "r²SCAN relaxation of the glass in our DFT code, 6 runs (97 atoms): 273 to 739 s each on 16 vCPUs (AMD EPYC, Intel Xeon).", "levels of the glass in our DFT code, once with HSE06 and twice with dielectric-dependent PBE0, 6 runs (97 atoms): 426 to 584 s each on 16 vCPUs (AMD EPYC).", "melt and quench of the insulator on the channel with PET-MAD, 10 runs (223 atoms): 805 to 1,343 s each on 16 vCPUs (AMD EPYC).", "r²SCAN relaxation of the stack in our DFT code, 10 runs (223 atoms): 290 to 1,393 s each on 16 vCPUs (AMD EPYC, Intel Xeon)."]}